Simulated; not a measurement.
{"formula": "BaMgCuAs2", "space_group": "I-4m2", "property": "orbital make-up of the electronic states", "method": {"name": "r²SCAN, with Löwdin's projections of the states", "program": "our DFT code", "known_error": "In our tests on 61 crystals, our DFT code and VASP agreed within 0.05 eV on a centre and 1 point on a share nine times in ten, but another choice of orbitals often changes a share by 10 to 60% of itself, and typically moves a centre by 0.1 eV, or by 0.3 for an early metal's d and 0.7 for a metal's p."}, "notes": ["Our DFT code projects the states on free atoms' orbitals, made orthogonal by Löwdin's method, and our own script averages over energy, so counts and shares are approximate.", "A shell's centre is the mean energy of the middle 80% of its filled states, over all its element's atoms, and its marks are the means around their 10% and 90% points. Its count includes its share of the bonds, so a formally empty shell has one too.", "Energies are from the Fermi level, and states are counted down to −12 eV, or −17 for Ba 5p, As 4s and As 4p. A shell may have gaps between its marks, so its centre is a mean and needn't be a level. Weight in a distant band can pull a mark far out, and the centre too.", "Densities of states are of both spins, and are converged to about 5%, except beside narrow peaks and in dips. Those at the Fermi level are averaged over about 0.1 eV, so beside a steep edge they take in its tail.", "The rest of the states lies in shells that aren't named, such as most elements' outer s, or in no orbital, as between the atoms. Most metals' empty p shells aren't projected on, so their neighbours' counts and shares take in part of that weight.", "The empty d shell of Ba is projected on for the shares, and not for the counts.", "The d shell of Ba is wide enough to take in part of the neighbours' states, so its weight at the Fermi level can be too high.", "These states are calculated without spin–orbit coupling, which would split Ba 5p."], "values": {"filled_shells": {"Ba 5p": {"electrons_per_atom": 6.0, "centre_eV": -13.48, "lower_mark_eV": -13.8, "upper_mark_eV": -12.8}, "Cu 3d": {"electrons_per_atom": 9.8, "centre_eV": -2.56, "lower_mark_eV": -3.3, "upper_mark_eV": -1.3}, "As 4s": {"electrons_per_atom": 1.8, "centre_eV": -10.43, "lower_mark_eV": -11.2, "upper_mark_eV": -7.3}, "As 4p": {"electrons_per_atom": 4.6, "centre_eV": -2.31, "lower_mark_eV": -4.2, "upper_mark_eV": -0.4}}, "states_at_the_fermi_level_per_eV_per_atom": 0.47, "mean_states_per_eV_per_atom_in_ranges_from_the_fermi_level": {"−1.5 to 0 eV": 0.63, "−0.3 to 0 eV": 0.6, "0 to 0.3 eV": 0.44, "0 to 1.5 eV": 0.14}, "shares_at_the_fermi_level_percent": {"As 4p": 70, "Cu 3d": 16, "Ba 5d": 8, "As 4s": 1, "the rest": 5}, "states_at_the_fermi_level_per_eV_per_atom_of_its_element": {"Ba 5d": 0.18, "Cu 3d": 0.38, "As 4s": 0.009, "As 4p": 0.83}}, "structure": {"cell": {"a": 4.225, "c": 12.915}, "sites": [["Ba", "2a", 0, 0, 0], ["Mg", "2c", 0, 0.5, 0.25], ["Cu", "2d", 0, 0.5, 0.75], ["As", "4e", 0, 0, 0.3641]], "relaxed_in": "r²SCAN", "starting_structure": "a calculated one from the Alexandria database"}, "ground_state": {"method": "r²SCAN", "program": "our DFT code", "energy_above_hull_meV_per_atom": 75, "magnetic_order": "none"}, "notes_on_the_results": {"notes": ["Within 1.5 eV of the Fermi level the density of states, per eV and atom and averaged over about 0.1 eV, is highest (0.82) at the lower end of that range. Within 1.5 eV of the Fermi level it is lowest (0.018) at +1.10 eV."]}, "run_times": {"this_property": ["Our DFT code, r²SCAN single point with density of states, 2 runs (5 atoms, 9×9×9 k-mesh, 16×16×16 k-mesh for the density of states): 63 to 64 s each on 4 vCPUs (AMD EPYC).", "Of these, the runs added for the analysis of the shells (methods run: r²SCAN) used 4.3 vCPU-minutes.", "Of these, the runs added for the analysis of the Fermi level (methods run: r²SCAN) used 4.2 vCPU-minutes.", "A calculation may also rest on runs that weren't added for it."]}}